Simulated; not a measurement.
{"formula": "PbTe", "space_group": "Fm-3m", "property": "point defect", "of": {"defect": "Te on Pb's site"}, "method": {"name": "HSE06 supercell at one k-point, with the atoms held where r²SCAN+rVV10 left them after a search in PBEsol, and corrected for its size", "program": "VASP 6.6.1, with our DFT code for the band gap and the permittivities, our DFT code for the step to the valence-band top, and pydefect 0.10.1 for the correction", "known_error": "This sort of defect wasn't checked systematically, but donors' levels deeper than 0.1 eV were 0.3 eV from measured ones on average, and anion vacancies' 0.5 eV. Any check of this hybrid's levels against measurement, here or in the notes, used r²SCAN's step from the supercell's highest filled level to the valence-band top. None was repeated with the hybrid's own step, which is used here. That step is calculated in our DFT code, and is taken to be the same in VASP."}, "notes": ["Charges from +2 to −2 were calculated, in a supercell of 54 atoms whose images lie 13.8 Å apart. There, at one mean-value k-point, away from Γ, VASP relaxed 19 defect structures with PBEsol, and then, with r²SCAN+rVV10, the best at each charge that the defect held. A relaxation stops, often at its first step in the second functional, once it is predicted to gain under 4 meV more in the first or 8 meV in the second, and that gain is counted. One that runs out of steps may have up to 50 meV left. The size correction (after Kumagai and Oba) uses a static permittivity of over 200.", "Only the nearest neighbours are listed, so longer bonds may be left out.", "The remaining notes are on the crystal's structure and ground state.", "The ground state's two gaps alone don't show whether spin–orbit coupling has inverted the bands.", "Without spin–orbit coupling, the gap in r²SCAN+rVV10 of a compound of Pb, Bi or Po can be far wider than the real one, as it is in PbTe and Bi₂Te₃.", "With spin–orbit coupling a gap in r²SCAN+rVV10 is usually too narrow, unless the bands are inverted, so it needn't be nearer the real one than the gap without."], "caution": "Some of these results are doubtful; see the notes after them.", "structure": {"cell": {"a": 6.491}, "sites": [["Pb", "4a", 0, 0, 0], ["Te", "4b", 0.5, 0.5, 0.5]], "relaxed_in": "r²SCAN+rVV10", "starting_structure": "a calculated one from the Materials Project"}, "values": {"host_band_gap_eV": 1.15, "stable_charges": [2, 1, 0, -2], "further_charges_may_be_stable": true, "transition_levels": [{"charges": "+2/+1", "above_valence_band_eV": 0.5, "below_conduction_band_eV": 0.65}, {"charges": "+1/0", "above_valence_band_eV": 0.52, "below_conduction_band_eV": 0.63}, {"charges": "0/-2", "above_valence_band_eV": 0.55, "below_conduction_band_eV": 0.6}]}, "ground_state": {"method": "r²SCAN+rVV10", "program": "our DFT code", "energy_above_hull_meV_per_atom": 0, "magnetic_order": "none"}, "notes_on_the_results": {"notes": ["VASP then ran HSE06 on five of the defect's structures and on the perfect cell, with the atoms held. Those are the states that were stable in r²SCAN or might become so, and the hybrid hasn't tested any other charge. The valence-band top is the perfect cell's highest level, moved by HSE06's own step from its k-point to the true top, and the gap of 1.1 eV is HSE06's by our DFT code. These values leave out spin–orbit coupling, which narrows the ground state's gap by 0.93 eV. The step from the perfect cell's highest filled level to the valence-band top is 0.33 eV, by two HSE06 runs in our DFT code on r²SCAN+rVV10's structures: the perfect supercell at its one k-point, and the crystal's own cell on a k-mesh. Having only one k-point shifts that level, usually downwards through the exact exchange, and counting the step from it cancels that error.", "As the Fermi level rises through the gap, the defect's charge goes from +2 to +1, then 0, then −2. (+2/+1) lies 0.50 eV above the valence-band top and 0.65 eV below the conduction-band bottom. (+1/0) lies 0.52 eV above the valence-band top and 0.63 eV below the conduction-band bottom. (0/−2) lies 0.55 eV above the valence-band top and 0.60 eV below the conduction-band bottom. It takes more than one electron at once, but there the charge −1 lies 0.07 eV higher, so near that a negative U isn't shown.", "Counting from the valence-band top, the study from r²SCAN+rVV10's energies, in the same gap, has (+2/+1) at 0.49 eV; (+1/−2) at 0.57 eV.", "At a charge of +2, it has 6 Te at 2.91 to 3.37 Å, where Pb had 6 Te at 3.25 Å. At a charge of +1, with one unpaired electron and 59% of the atoms' spin on two Te, it has 6 Te at 2.89 to 3.43 Å, where Pb had 6 Te at 3.25 Å. At a charge of 0, it has 3 Te at 2.94 Å and 1 Pb at 3.57 Å, where Pb had 6 Te at 3.25 Å (of which 3 Te are now 3.97 to 4.13 Å away), and lies 1.3 Å off the site. At a charge of −2, it has 2 Te at 2.70 to 3.44 Å and 2 Pb at 3.09 to 3.16 Å, where Pb had 6 Te at 3.25 Å (of which 4 Te are now 3.70 to 4.64 Å away), and lies 1.7 Å off the site, and one Te atom has moved 1.0 Å away from the defect's site.", "The charge +1 is stable by only 0.01 eV, which is within this method's error, so it may not be stable at all.", "The remaining notes are on the crystal's structure and ground state.", "The crystal's relaxation moved far from the starting structure.", "The crystal's relaxation began in space group Pnma with 8 atoms in the primitive cell, and ended within 0.03 Å of the higher symmetry of space group Fm-3m."]}, "run_times": {"this_property": ["Our DFT code, r²SCAN single point, 2 runs (2 atoms): 3 s (8×8×8 k-mesh) and 6 s (5×5×5 k-mesh) on 4 vCPUs (Intel Xeon).", "Our DFT code, r²SCAN single point with band energies, 3 runs (2 atoms): from 3 s (5×5×5 k-mesh, bands at 47 k-points) to 6 s (5×5×5 k-mesh, bands at 13 k-points) on 4 vCPUs, summing to 13 s.", "Our DFT code, HSE06 single point with band energies (2 atoms, 6×6×6 k-mesh, bands at 1 k-point): 8 s on 16 vCPUs (AMD EPYC).", "Our DFT code, r²SCAN DFPT Γ-point phonons, permittivity and Born charges with their ground state (2 atoms, 7×7×7 k-mesh, 11×11×11 k-mesh for the density and further k-points of its own for the field's response): 46 s on 4 vCPUs (AMD EPYC).", "Our DFT code, r²SCAN DFPT Γ-point phonons with their ground state (2 atoms, 11×11×11 k-mesh): 12 s on 4 vCPUs (AMD EPYC).", "pydefect, finite-size charge corrections, 23 runs: 2 to 4 s each on 4 vCPUs (AMD EPYC), summing to 64 s.", "Our DFT code, HSE06 single point of the perfect supercell for the step to the valence-band top (54 atoms, 1 k-point): 17 s on 16 vCPUs (Intel Xeon).", "Our DFT code, HSE06 single point with band edges for the step to the valence-band top (2 atoms, 392 k-points): 5 s on 16 vCPUs (Intel Xeon).", "Its runs, timed or not, include those on the perfect crystal, and the semilocal search for the defect's structures."]}}